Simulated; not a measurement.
{"series": "Defects on In's site in In2O3, at a charge of 0, as scatterers of heat", "what_changes": "the guest", "about": "These values are gathered from the members' own records, and the series may have further members that aren't given here. A pair of members is compared in the methods that have both. The methods disagree on it if two put it in opposite orders, each by more than any stated margin, and it's otherwise too close to tell if one is within that margin. Signs are counted likewise. A percentage is null where the mean size is within the margin. Agreement between methods doesn't show that they're right.", "quantities": [{"quantity": "the thermal resistivity that 1e20 defects per cm³ add at 300 K, in m K/kW", "methods_and_checks": ["Each value is from VASP's force constants in that method, our T-matrix for one defect, and phono3py's Boltzmann equation, with our own sum over the three lowest branches. HSE06 and PBEsol take part of their force constants from r²SCAN, so the three aren't independent. Scattering by free carriers is left out, and for dopants that give them the measured added resistivity is typically four times r²SCAN's. For other impurities r²SCAN's is typically off by a factor of 1.6, either way. Both missed our pass mark of 1.5. Defects nearly always lower the conductivity, so the tally of signs says little here."], "members": [{"member": "B", "note": "It's at 24d (0.2838, 0, 0.25). In r²SCAN the guest has moved 1.0 Å off the site of the In that it replaces, so it isn't a plain substitution, and is more like an interstitial beside a vacancy.", "r²SCAN": 37.8, "HSE06": 39.4, "PBEsol": 40.1}, {"member": "Na", "note": "It's at 24d (0.2838, 0, 0.25).", "r²SCAN": 20.8, "HSE06": 16.5, "PBEsol": 21.6}, {"member": "Al", "note": "It's at 8a (0, 0, 0).", "r²SCAN": 4.9, "HSE06": 4.41, "PBEsol": 5.04}, {"member": "Sc", "note": "It's at 24d (0.2838, 0, 0.25).", "r²SCAN": 2.59, "HSE06": 2.37, "PBEsol": 2.71}, {"member": "Cr", "note": "It's at 24d (0.2838, 0, 0.25).", "r²SCAN": 3.66, "HSE06": 3.29, "PBEsol": 3.98}, {"member": "Fe", "note": "It's at 8a (0, 0, 0).", "r²SCAN": 2.42, "HSE06": 2.2, "PBEsol": 2.52}, {"member": "Co", "note": "It's at 8a (0, 0, 0).", "r²SCAN": 4.2, "HSE06": 3.79, "PBEsol": 4.86}, {"member": "Cu", "note": "It's at 8a (0, 0, 0).", "r²SCAN": 3.53, "HSE06": 3.14, "PBEsol": 3.77}, {"member": "Zn", "note": "It's at 24d (0.2838, 0, 0.25).", "r²SCAN": 6.46, "HSE06": 19.8, "PBEsol": 6.82}, {"member": "Ga", "note": "It's at 8a (0, 0, 0).", "r²SCAN": 2.33, "HSE06": 2.03, "PBEsol": 2.37}, {"member": "Y", "note": "It's at 24d (0.2838, 0, 0.25).", "r²SCAN": 1.0, "HSE06": 0.926, "PBEsol": 1.03}, {"member": "Rh", "note": "It's at 8a (0, 0, 0).", "r²SCAN": 2.78, "HSE06": 2.6, "PBEsol": 3.4}, {"member": "Ag", "note": "It's at 24d (0.2838, 0, 0.25).", "r²SCAN": 4.33, "HSE06": 3.88, "PBEsol": 4.43}, {"member": "La", "note": "It's at 24d (0.2838, 0, 0.25).", "r²SCAN": 11.6, "HSE06": 9.68, "PBEsol": 11.0}, {"member": "Gd", "note": "It's at 24d (0.2838, 0, 0.25).", "r²SCAN": 4.62, "HSE06": 3.96, "PBEsol": 4.75}, {"member": "Er", "note": "It's at 24d (0.2838, 0, 0.25).", "r²SCAN": 3.49, "HSE06": 3.29, "PBEsol": 3.71}, {"member": "Au", "note": "It's at 8a (0, 0, 0).", "r²SCAN": 11.1, "HSE06": 9.68, "PBEsol": 11.3}], "agreement": {"all methods": {"on_each_member's_sign": {"agree": 17, "disagree": 0}, "on_each_pair's_order": {"agree": 128, "disagree": 7, "too_close_to_tell": 1}}, "HSE06 against r²SCAN": {"on_each_member's_sign": {"agree": 17, "disagree": 0}, "on_each_pair's_order": {"agree": 130, "disagree": 4, "too_close_to_tell": 2}, "mean_difference": 0.196, "mean_absolute_difference_as_percent_of_the_mean_size": 20.8, "mean_absolute_difference_in_changes_between_members_as_percent_of_their_mean_size": 32.9}, "PBEsol against r²SCAN": {"on_each_member's_sign": {"agree": 17, "disagree": 0}, "on_each_pair's_order": {"agree": 133, "disagree": 3}, "mean_difference": 0.34, "mean_absolute_difference_as_percent_of_the_mean_size": 5.5, "mean_absolute_difference_in_changes_between_members_as_percent_of_their_mean_size": 6.8}}}, {"quantity": "the fall in the conductivity, as a mean over directions, at 300 K with 1e20 defects per cm³, in per cent", "methods_and_checks": ["Each value is from VASP's force constants in that method, our T-matrix for one defect, and phono3py's Boltzmann equation, with our own sum over the three lowest branches. HSE06 and PBEsol take part of their force constants from r²SCAN, so the three aren't independent. Scattering by free carriers is left out, and for dopants that give them the measured added resistivity is typically four times r²SCAN's. For other impurities r²SCAN's is typically off by a factor of 1.6, either way. Both missed our pass mark of 1.5. Defects nearly always lower the conductivity, so the tally of signs says little here."], "members": [{"member": "B", "note": "It's at 24d (0.2838, 0, 0.25). In r²SCAN the guest has moved 1.0 Å off the site of the In that it replaces, so it isn't a plain substitution, and is more like an interstitial beside a vacancy.", "r²SCAN": 32.8, "HSE06": 32.6, "PBEsol": 32.8}, {"member": "Na", "note": "It's at 24d (0.2838, 0, 0.25).", "r²SCAN": 21.1, "HSE06": 16.8, "PBEsol": 20.8}, {"member": "Al", "note": "It's at 8a (0, 0, 0).", "r²SCAN": 5.9, "HSE06": 5.1, "PBEsol": 5.8}, {"member": "Sc", "note": "It's at 24d (0.2838, 0, 0.25).", "r²SCAN": 3.2, "HSE06": 2.8, "PBEsol": 3.2}, {"member": "Cr", "note": "It's at 24d (0.2838, 0, 0.25).", "r²SCAN": 4.5, "HSE06": 3.9, "PBEsol": 4.6}, {"member": "Fe", "note": "It's at 8a (0, 0, 0).", "r²SCAN": 3.0, "HSE06": 2.6, "PBEsol": 3.0}, {"member": "Co", "note": "It's at 8a (0, 0, 0).", "r²SCAN": 5.1, "HSE06": 4.4, "PBEsol": 5.6}, {"member": "Cu", "note": "It's at 8a (0, 0, 0).", "r²SCAN": 4.3, "HSE06": 3.7, "PBEsol": 4.4}, {"member": "Zn", "note": "It's at 24d (0.2838, 0, 0.25).", "r²SCAN": 7.7, "HSE06": 19.6, "PBEsol": 7.7}, {"member": "Ga", "note": "It's at 8a (0, 0, 0).", "r²SCAN": 2.9, "HSE06": 2.4, "PBEsol": 2.8}, {"member": "Y", "note": "It's at 24d (0.2838, 0, 0.25).", "r²SCAN": 1.3, "HSE06": 1.1, "PBEsol": 1.2}, {"member": "Rh", "note": "It's at 8a (0, 0, 0).", "r²SCAN": 3.5, "HSE06": 3.1, "PBEsol": 4.0}, {"member": "Ag", "note": "It's at 24d (0.2838, 0, 0.25).", "r²SCAN": 5.3, "HSE06": 4.6, "PBEsol": 5.1}, {"member": "La", "note": "It's at 24d (0.2838, 0, 0.25).", "r²SCAN": 13.0, "HSE06": 10.6, "PBEsol": 11.8}, {"member": "Gd", "note": "It's at 24d (0.2838, 0, 0.25).", "r²SCAN": 5.6, "HSE06": 4.6, "PBEsol": 5.5}, {"member": "Er", "note": "It's at 24d (0.2838, 0, 0.25).", "r²SCAN": 4.3, "HSE06": 3.9, "PBEsol": 4.3}, {"member": "Au", "note": "It's at 8a (0, 0, 0).", "r²SCAN": 12.5, "HSE06": 10.6, "PBEsol": 12.1}], "agreement": {"margin": 1.0, "all methods": {"on_each_member's_sign": {"agree": 17, "disagree": 0}, "on_each_pair's_order": {"agree": 104, "disagree": 3, "too_close_to_tell": 29}}, "HSE06 against r²SCAN": {"on_each_member's_sign": {"agree": 17, "disagree": 0}, "on_each_pair's_order": {"agree": 104, "disagree": 3, "too_close_to_tell": 29}, "mean_difference": -0.212, "mean_absolute_difference_as_percent_of_the_mean_size": 20.1, "mean_absolute_difference_in_changes_between_members_as_percent_of_their_mean_size": 31.6}, "PBEsol against r²SCAN": {"on_each_member's_sign": {"agree": 17, "disagree": 0}, "on_each_pair's_order": {"agree": 110, "disagree": 0, "too_close_to_tell": 26}, "mean_difference": -0.0765, "mean_absolute_difference_as_percent_of_the_mean_size": 2.7, "mean_absolute_difference_in_changes_between_members_as_percent_of_their_mean_size": 4.9}}}, {"quantity": "the guest's mean stiffness against being moved alone, as a change in per cent from that of the atom that it replaces", "methods_and_checks": ["Each value is from VASP's force constants in that method, our T-matrix for one defect, and phono3py's Boltzmann equation, with our own sum over the three lowest branches. HSE06 and PBEsol take part of their force constants from r²SCAN, so the three aren't independent. Scattering by free carriers is left out, and for dopants that give them the measured added resistivity is typically four times r²SCAN's. For other impurities r²SCAN's is typically off by a factor of 1.6, either way. Both missed our pass mark of 1.5."], "members": [{"member": "B", "note": "It's at 24d (0.2838, 0, 0.25). In r²SCAN the guest has moved 1.0 Å off the site of the In that it replaces, so it isn't a plain substitution, and is more like an interstitial beside a vacancy.", "r²SCAN": 89.0, "HSE06": 100.0, "PBEsol": 92.0}, {"member": "Na", "note": "It's at 24d (0.2838, 0, 0.25).", "r²SCAN": -57.0, "HSE06": -60.0, "PBEsol": -59.0}, {"member": "Al", "note": "It's at 8a (0, 0, 0).", "r²SCAN": -22.0, "HSE06": -25.0, "PBEsol": -22.0}, {"member": "Sc", "note": "It's at 24d (0.2838, 0, 0.25).", "r²SCAN": -9.0, "HSE06": -9.0, "PBEsol": -10.0}, {"member": "Cr", "note": "It's at 24d (0.2838, 0, 0.25).", "r²SCAN": 1.0, "HSE06": 1.0, "PBEsol": 1.0}, {"member": "Fe", "note": "It's at 8a (0, 0, 0).", "r²SCAN": -34.0, "HSE06": -29.0, "PBEsol": -40.0}, {"member": "Co", "note": "It's at 8a (0, 0, 0).", "r²SCAN": 29.0, "HSE06": 32.0, "PBEsol": 39.0}, {"member": "Cu", "note": "It's at 8a (0, 0, 0).", "r²SCAN": -21.0, "HSE06": -16.0, "PBEsol": -22.0}, {"member": "Zn", "note": "It's at 24d (0.2838, 0, 0.25).", "r²SCAN": -51.0, "HSE06": -58.0, "PBEsol": -50.0}, {"member": "Ga", "note": "It's at 8a (0, 0, 0).", "r²SCAN": -24.0, "HSE06": -27.0, "PBEsol": -26.0}, {"member": "Y", "note": "It's at 24d (0.2838, 0, 0.25).", "r²SCAN": 3.0, "HSE06": 3.0, "PBEsol": 4.0}, {"member": "Rh", "note": "It's at 8a (0, 0, 0).", "r²SCAN": 71.0, "HSE06": 79.0, "PBEsol": 90.0}, {"member": "Ag", "note": "It's at 24d (0.2838, 0, 0.25).", "r²SCAN": 24.0, "HSE06": 34.0, "PBEsol": 28.0}, {"member": "La", "note": "It's at 24d (0.2838, 0, 0.25).", "r²SCAN": -3.0, "HSE06": -1.0, "PBEsol": -2.0}, {"member": "Gd", "note": "It's at 24d (0.2838, 0, 0.25).", "r²SCAN": 5.0, "HSE06": 5.0, "PBEsol": 7.0}, {"member": "Er", "note": "It's at 24d (0.2838, 0, 0.25).", "r²SCAN": 4.0, "HSE06": 5.0, "PBEsol": 6.0}, {"member": "Au", "note": "It's at 8a (0, 0, 0).", "r²SCAN": 59.0, "HSE06": 70.0, "PBEsol": 67.0}], "agreement": {"margin": 2.0, "all methods": {"on_each_member's_sign": {"agree": 15, "disagree": 0, "too_close_to_tell": 2}, "on_each_pair's_order": {"agree": 125, "disagree": 0, "too_close_to_tell": 11}}, "HSE06 against r²SCAN": {"on_each_member's_sign": {"agree": 15, "disagree": 0, "too_close_to_tell": 2}, "on_each_pair's_order": {"agree": 126, "disagree": 0, "too_close_to_tell": 10}, "mean_difference": 2.35, "mean_absolute_difference_as_percent_of_the_mean_size": 14.2, "mean_absolute_difference_in_changes_between_members_as_percent_of_their_mean_size": 13.3}, "PBEsol against r²SCAN": {"on_each_member's_sign": {"agree": 15, "disagree": 0, "too_close_to_tell": 2}, "on_each_pair's_order": {"agree": 129, "disagree": 0, "too_close_to_tell": 7}, "mean_difference": 2.29, "mean_absolute_difference_as_percent_of_the_mean_size": 12.5, "mean_absolute_difference_in_changes_between_members_as_percent_of_their_mean_size": 12.6}}}]}